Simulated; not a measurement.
{"formula": "Ni8Ge2Sb", "space_group": "C2/m", "property": "plasma frequency and Fermi velocity", "method": {"name": "r²SCAN", "program": "The DFT code and BoltzTraP2 26.3.1", "known_error": "In our tests on 28 metals, its plasma frequencies missed the measured ones by 13% in the median and were mostly too high, most of all in the magnets Fe and FeSn, at 1.7 and 2.6 times the measured."}, "notes": ["BoltzTraP2 interpolated the bands from 3128 irreducible k-points. The sums over the Fermi surface are at 300 K, without spin–orbit coupling. The plasma frequency is Drude's, unscreened. All electrons are taken to have one mean free path λ, which isn't calculated. Correlations that make electrons heavier are left out."], "structure": {"cell": {"a": 13.138, "b": 3.668, "c": 5.843, "beta": 110.83}, "sites": [["Ni", "4i", 0.0926, 0, 0.4692], ["Ni", "4i", 0.1773, 0, 0.9255], ["Ni", "4i", 0.3349, 0, 0.7596], ["Ni", "4i", 0.4653, 0, 0.2711], ["Ge", "4i", 0.2977, 0, 0.3291], ["Sb", "2a", 0, 0, 0]], "relaxed_in": "r²SCAN", "starting_structure": "a calculated one from the Alexandria database"}, "values": {"plasma_frequency_eV": 4.09, "rms_fermi_velocity_1e5_m_per_s": 3.47, "resistivity_times_mean_free_path_1e-16_ohm_m2": 11.0, "lowest_plasma_frequency_eV": 3.57, "highest_plasma_frequency_eV": 4.55, "resistivity_times_mean_free_path_along_best_axis_1e-16_ohm_m2": 9.35, "resistivity_times_mean_free_path_along_worst_axis_1e-16_ohm_m2": 14.0}, "ground_state": {"method": "r²SCAN", "program": "dft", "energy_above_hull_meV_per_atom": 71, "magnetic_order": "none"}, "notes_on_the_results": {"notes": ["The plasma frequency is 4.55 eV at 19° from the normal to the ab plane, 4.10 along b and 3.57 at 19° from a, with a root mean square of 4.09. On their own k-mesh, these sums have 0.64 states per eV and atom at the Fermi level.", "The resistivity times λ is 9.35 × 10⁻¹⁶ Ω m² at 15° from the normal to the ab plane, 10.7 along b and 14.0 at 15° from a, with a harmonic mean of 11.0."]}, "run_times": {"this_property": ["r²SCAN single point with band energies, 11 runs (11 atoms, 384 k-points): from 19 s (bands at 165 k-points) to 79 s (bands at 782 k-points) on 16 vCPUs (Intel Xeon), summing to 6.7 min.", "BoltzTraP2, band interpolation and Boltzmann transport, 4 runs (11 atoms, 7 bands): from 5 s (165 irreducible k-points) to 61 s (3,128 irreducible k-points) on 4 vCPUs (AMD EPYC), summing to 82 s.", "Together these used 1.9 vCPU-hours."]}}